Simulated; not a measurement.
{"formula": "UAs", "space_group": "R-3m", "property": "phonon-limited electrical resistivity", "method": {"name": "Harmonic phonons and their coupling to each spin's electrons by linear response in PBEsol, without spin–orbit coupling, and then the Boltzmann equation with the spins held in the ground state's order, whose result our own script scales to the converged plasma energies", "program": "dft", "known_error": "It leaves out magnons and disorder of the spins, and in our tests it gave 0.24 to 0.79 times the measured resistivities of seven magnets that are ordered at 300 K, and Fe's current a polarisation of 21%, against 77% measured in a film (arXiv:2412.20531), but no crystal in those tests has f electrons among its bands."}, "notes": ["The mesh of phonons stands for a supercell 16 Å wide.", "The current is shared between the spins by Ziman's formula, as if only phonons scattered, and no collision flipped a spin.", "Magnons and disorder of the spins are left out. They add to the resistivity and mix the two spins' currents, the more so the nearer the ordering temperature is, which isn't calculated here. PBEsol treats the f electrons of U as ordinary band electrons, which is wrong where they are nearly localised. Spin–orbit coupling, which mixes the spins, is left out too, and may matter with U.", "A magnet's phonons are interpolated plainly, with no correction from the mesh for the Fermi surface, which can put λ a fifth or more off.", "These numbers are for spins that are held in order, which can itself make directions differ. If the real crystal orders only below 300 K, or not at all, then at 300 K its current isn't polarised, and any disordered moments may scatter more than the phonons do.", "It's in PBEsol since we don't run r²SCAN's linear response on magnets.", "The remaining notes are on the crystal's structure and ground state.", "A partly filled 5f shell has several states in r²SCAN, and a calculation can end in one that is up to 0.1 eV per atom above the lowest, with another gap and another ranking of the magnetic orders. In our tests, r²SCAN's volumes for metals with moments on uranium ran from 4% too small to 7% too large. An order of the 5f electrons can distort a crystal far more here than it really does: in our tests it strained a cubic one by 3.5%.", "DFT can miss strong correlation in the 5f bands of uranium, so the real states at the Fermi level may be quite different.", "r²SCAN can give a metal moments that are too large, or that the real one lacks, and can choose the wrong order."], "caution": "The crystal's structure or ground state is in some doubt; see the notes after the results.", "values": {"resistivity_300K_microohm_cm": 22, "current_weighted_mean_free_path_300K_nm": 7.9, "currents_spin_polarisation_towards_the_majority_percent": -64, "carriers_by_spin": {"majority": {"plasma_energy_eV": 1.4, "states_at_fermi_level_per_eV_per_atom": 2.08, "electron_phonon_coupling_lambda": 0.23, "transport_electron_phonon_coupling": 0.21}, "minority": {"plasma_energy_eV": 3.0, "states_at_fermi_level_per_eV_per_atom": 0.45, "electron_phonon_coupling_lambda": 0.21, "transport_electron_phonon_coupling": 0.21}}}, "measured": ["The measured Néel temperature is 122.8 K, from the heat capacity (Blaise et al., Journal of Low Temperature Physics, 1980).", "Measured on UAs (NaCl type, Fm-3m): resistivity 238 μΩ cm (298 K)."], "structure": {"cell": {"a": 4.079, "c": 10.694}, "sites": [["U", "3a", 0, 0, 0], ["As", "3b", 0, 0, 0.5]], "relaxed_in": "r²SCAN", "starting_structure": "a measured one from the Crystallography Open Database"}, "ground_state": {"method": "r²SCAN", "program": "dft", "energy_above_hull_meV_per_atom": 0, "magnetic_order": "ferromagnetic", "kind_of_order_is_decided_in_this_method": false}, "notes_on_the_results": {"notes": ["The values aren't for the structure given, but for the one to which it relaxes again in PBEsol, where its volume is 10.5% smaller, its cell's proportions change by 7% and its space group becomes Fm-3m. The moments within its atoms' spheres are 27% below the ground state's, and its net moment is 2.16 μB per formula unit, against the ground state's 2.81. Any axes are those of the new cell.", "Any mean free path isn't scaled to the converged plasma energies, and its convergence wasn't checked. With an eighth of the points on the mesh for the Fermi surface, the resistivity differs by 5%. For any spin that carries much of the current, the full mesh's density of states is within 3% of the converged one. The phonons' own mesh wasn't refined. At q = (0.12, 0.12, −0.12) and q = (0.38, 0.38, 0.63) in the reciprocal axes of the cell that it relaxes to, in another space group, where a distortion would double the magnetic cell, the phonons are merely interpolated, so an instability there could be missed.", "In PBEsol the crystal relaxed again into space group Fm-3m, with a volume 10% smaller than the ground state's. So a difference from a value for the structure given may be partly the structure's.", "The remaining notes are on the crystal's structure and ground state.", "Its volume ends 7% larger than in the measured structure from which it began, which is beyond the usual error.", "The crystal's relaxation began in space group Fm-3m with 2 atoms in the primitive cell, and didn't keep that symmetry.", "Learned potentials relaxed some other structures of this formula and put them higher, and DFT didn't calculate them, so one may still be lower.", "The ground state's moments on uranium are the spins alone, without the orbital moments that spin–orbit coupling brings. The real moments on uranium, and their order, may be quite different, and in many such metals they vanish.", "The magnetic order is undecided, since the lowest states are too close to rank with confidence.", "Spin–orbit coupling takes the ground state's density of states at the Fermi level from 0.57 to 0.77 per eV per atom. So large a change may come from a sharp peak, and is then unreliable."]}, "run_times": {"this_property": ["PBEsol single point, 2 runs (8 atoms, spin-polarised): 6 s (64 k-points) and 15 s (432 k-points) on 4 vCPUs (Intel Xeon).", "PBEsol relaxation, 2 runs (8 atoms, spin-polarised): 16 s (256 k-points, 6 steps) and 60 s (200 k-points, 8 steps) on 16 vCPUs.", "PBEsol DFPT electron–phonon coupling with its ground state and Boltzmann resistivity (8 atoms, 128 k-points, 16-point q-mesh, 3,456-point fine k- and q-mesh, spin-polarised): 55 min on 60 vCPUs (Intel Xeon).", "Together these used 55 vCPU-hours."]}}